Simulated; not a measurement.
{"formula": "Ca6RhBi2", "space_group": "P-62m", "property": "orbital make-up of the electronic states", "method": {"name": "r²SCAN+rVV10, with Löwdin's projections of the states", "program": "our DFT code", "known_error": "In our tests on 61 crystals, our DFT code and VASP agreed within 0.05 eV on a centre and 1 point on a share nine times in ten, but another choice of orbitals often changes a share by 10 to 60% of itself, and typically moves a centre by 0.1 eV, or by 0.3 for an early metal's d and 0.7 for a metal's p."}, "notes": ["Our DFT code projects the states on free atoms' orbitals, made orthogonal by Löwdin's method, and our own script averages over energy, so counts and shares are approximate.", "A shell's centre is the mean energy of the middle 80% of its filled states, over all its element's atoms, and its marks are the means around their 10% and 90% points. Its count includes its share of the bonds, so a formally empty shell has one too.", "Energies are from the Fermi level, and states are counted down to −12 eV, or −17 for Bi 6s and Bi 6p. A shell may have gaps between its marks, so its centre is a mean and needn't be a level. Weight in a distant band can pull a mark far out, and the centre too.", "Densities of states are of both spins, and are converged to about 5%, except beside narrow peaks and in dips. Those at the Fermi level are averaged over about 0.1 eV, so beside a steep edge they take in its tail.", "The rest of the states lies in shells that aren't named, such as most elements' outer s, or in no orbital, as between the atoms. Most metals' empty p shells aren't projected on, so their neighbours' counts and shares take in part of that weight.", "The empty d shell of Ca is projected on for the shares, and not for the counts.", "The d shell of Ca is wide enough to take in part of the neighbours' states, so its weight at the Fermi level can be too high.", "These states are calculated without spin–orbit coupling, which would split Bi 6p.", "The remaining notes are on the crystal's structure and ground state.", "r²SCAN+rVV10 can give a metal moments that are too large, or that the real one lacks, and can choose the wrong order."], "caution": "The crystal's structure or ground state is in some doubt; see the notes after the results.", "values": {"filled_shells": {"Rh 4d": {"electrons_per_atom": 9.0, "centre_eV": -1.79, "lower_mark_eV": -2.2, "upper_mark_eV": -1.6}, "Bi 6s": {"electrons_per_atom": 1.9, "centre_eV": -11.01, "lower_mark_eV": -11.2, "upper_mark_eV": -9.4}, "Bi 6p": {"electrons_per_atom": 4.9, "centre_eV": -2.48, "lower_mark_eV": -3.6, "upper_mark_eV": -1.3}}, "states_at_the_fermi_level_per_eV_per_atom": 0.26, "mean_states_per_eV_per_atom_in_ranges_from_the_fermi_level": {"−1.5 to 0 eV": 0.3, "−0.3 to 0 eV": 0.26, "0 to 0.3 eV": 0.44, "0 to 1.5 eV": 0.78}, "shares_at_the_fermi_level_percent": {"Ca 3d": 48, "Bi 6p": 9, "Rh 4d": 2, "Bi 6s": 1, "the rest": 39}, "states_at_the_fermi_level_per_eV_per_atom_of_its_element": {"Ca 3d": 0.19, "Rh 4d": 0.056, "Bi 6s": 0.014, "Bi 6p": 0.11}}, "structure": {"cell": {"a": 8.311, "c": 4.519}, "sites": [["Ca", "3f", 0.4019, 0, 0], ["Ca", "3g", 0.7615, 0, 0.5], ["Rh", "1a", 0, 0, 0], ["Bi", "2d", "1/3", "2/3", 0.5]], "relaxed_in": "r²SCAN+rVV10", "starting_structure": "a calculated one from the Alexandria database"}, "ground_state": {"method": "r²SCAN+rVV10", "program": "our DFT code", "energy_above_hull_meV_per_atom": 39, "magnetic_order": "ferromagnetic", "kind_of_order_is_decided_in_this_method": false}, "notes_on_the_results": {"notes": ["Within 1.5 eV of the Fermi level the density of states, per eV and atom and averaged over about 0.1 eV, is highest (1.32) at +1.15 eV. Within 1.5 eV of the Fermi level it is lowest (0.12) at −1.00 eV.", "The remaining notes are on the crystal's structure and ground state.", "The magnetic order is undecided, since the lowest states are too close to rank with confidence."]}, "run_times": {"this_property": ["Our DFT code, r²SCAN+rVV10 single point with density of states, 2 runs (9 atoms, 200 k-points, 1,215-point k-mesh for the density of states, spin-polarised): 71 to 74 s each on 16 vCPUs (AMD EPYC).", "Of these, the runs added for the analysis of the shells (methods run: r²SCAN+rVV10) used 19 vCPU-minutes.", "Of these, the runs added for the analysis of the Fermi level (methods run: r²SCAN+rVV10) used 20 vCPU-minutes.", "A calculation may also rest on runs that weren't added for it."]}}